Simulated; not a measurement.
{"formula": "La4CrOSe6", "space_group": "Pmn2_1", "property": "magnetic ground state among collinear orders", "method": {"name": "r²SCAN", "program": "dft", "known_error": "On insulators without a U in our tests, it told rightly whether a magnet has a net moment or is an antiferromagnet in 124 of 135, missed measured ordered moments by 0.4 μB on average, and gave an order to 9 of 22 that really have none. Its competing phases and elements may have used any of our builds. Put on one zero, their energies agreed within 0.13 meV per atom in nine of ten, but about one magnetic run in fifty ended in another state."}, "notes": ["The moments are spins alone, and a site's is that within a sphere whose radius is about 0.4 of its atom's shortest bond.", "A label such as Cr1 counts that element's sites, in the structure's order.", "r²SCAN puts the magnetic metals Cr, Fe and Co too low in energy beside many of their compounds, so this crystal's energy above the hull may be too high."], "caution": "Some of these results are doubtful; see the notes after them.", "values": {"magnetic_order": "antiferromagnetic", "kind_of_order_is_decided_in_this_method": true, "net_moment_μB_per_formula_unit": 0.0, "site_moments_μB": {"Cr1": [3.5, -3.5], "Cr2": [3.47, -3.47], "Se1": [0.04, -0.04], "Se2": [0.04, -0.04]}, "list_of_orders_from_another_structure_or_filling": [{"order": "spins opposed in half of the Cr–Cr pairs at 3.54 Å and 2/3 at 9.80 Å", "energy_meV_per_magnetic_atom": -15.0}, {"order": "parallel spins", "energy_meV_per_magnetic_atom": 0}, {"order": "spins opposed in none of the Cr–Cr pairs at 3.54 Å and 2/3 at 9.80 Å", "energy_meV_per_magnetic_atom": 6.7}, {"order": "spins opposed in all of the Cr–Cr pairs at 3.54 Å and 2/3 at 9.80 Å", "energy_meV_per_magnetic_atom": 7.3}, {"order": "the ground state's order (spins opposed in all of the Cr–Cr pairs at 3.54 Å and none at 9.80 Å)", "energy_meV_per_magnetic_atom": 18.9}]}, "structure": {"cell": {"a": 9.788, "b": 16.989, "c": 7.098}, "sites": [["La", "2a", 0, 0.0502, 0], ["La", "2a", 0, 0.4495, 0.4634], ["La", "2a", 0, 0.5866, 0.9187], ["La", "2a", 0, 0.921, 0.4522], ["La", "4b", 0.1994, 0.8485, 0.9951], ["La", "4b", 0.2033, 0.6485, 0.4712], ["Cr", "2a", 0, 0.2472, 0.1423], ["Cr", "2a", 0, 0.2482, 0.6432], ["O", "2a", 0, 0.5837, 0.5856], ["O", "2a", 0, 0.9167, 0.115], ["Se", "2a", 0, 0.1253, 0.4111], ["Se", "2a", 0, 0.3727, 0.8497], ["Se", "2a", 0, 0.7198, 0.1937], ["Se", "2a", 0, 0.7809, 0.7022], ["Se", "4b", 0.1815, 0.3101, 0.3654], ["Se", "4b", 0.1825, 0.1893, 0.8953], ["Se", "4b", 0.2037, 0.5147, 0.1763], ["Se", "4b", 0.2086, 0.985, 0.7184]], "relaxed_in": "r²SCAN", "starting_structure": "a guess, made by putting other elements into a known structure and scaling its cell"}, "ground_state": {"method": "r²SCAN", "program": "dft", "energy_above_hull_meV_per_atom": 25}, "notes_on_the_results": {"notes": ["By their coarse meshes of k-points, the list's energies can be several meV off.", "The runs in the list of orders had another structure, spin state or filling of the orbitals than the ground state, so their energies don't measure the coupling of its spins.", "The crystal's relaxation began in space group P6_3mc with 24 atoms in the primitive cell, and didn't keep that symmetry.", "Spins are opposed in all of the Cr1–Cr2 pairs at 3.55 Å. The spins form alternating (001) layers, 3.5 Å apart.", "This is the lowest state found from ten collinear starts. The list's distances and energies, per Cr, are from rougher runs with fewer k-points, on the structure to which parallel spins first relaxed. With the two compared states relaxed and with the full k-points, this state lies 17.2 meV per Cr below parallel spins. The order that is lowest in the list ends 9.0 meV per Cr above this one. The list leaves out further states, from +15.7 up. In the list, the states at 0, +6.7, +7.3 and +18.9 are metals.", "This order ends lower than in the list, after a relaxation that shifts atoms by up to 0.22 Å.", "Parallel spins gain 87 meV per Cr on leaving the crystal's symmetry, under which the electrons share a degenerate level's orbitals equally. That comes from filling some of those orbitals rather than others, together with the distortion, and mostly from the filling if the atoms hardly move. The comparison of the orders allows for it.", "Without a U, the gap in r²SCAN of a compound with moments on an open d shell can be several times too narrow."]}}